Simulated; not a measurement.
{"formula": "CaTe2O5", "space_group": "P2_1/c", "property": "point defect", "of": {"defect": "Ni on Te's site", "site": ["Te", "4e", 0.3492, 0.143, 0.4901]}, "method": {"name": "HSE06 supercell at one k-point, with the atoms held where r²SCAN left them after a search in PBEsol, and corrected for its size", "program": "VASP 6.6.1, with our DFT code for the band gap and the permittivities, and pydefect 0.10.1 for the correction", "known_error": "Twelve levels of V to Ni in five semiconductors, none an oxide or halide, lay 0.2 eV too near the valence band on average and up to 0.75."}, "notes": ["VASP then ran HSE06 on seven of the defect's structures and on the perfect cell, with the atoms held. Those are the states that were stable in r²SCAN or might become so, with any other spin that lay lowest in PBEsol but that neither of the two could hold, and the hybrid hasn't tested any other charge. The valence-band top is the perfect cell's highest level, moved by r²SCAN's step from its k-point to the true top, and the gap of 4.7 eV is HSE06's by our DFT code. These values leave out spin–orbit coupling, which hardly changes the ground state's gap.", "Only the nearest neighbours are listed, so longer bonds may be left out.", "The remaining notes are on the crystal's structure and ground state.", "The gap in r²SCAN is typically 20 to 30% too narrow, by our tests."], "caution": "Some of these results are doubtful; see the notes after them.", "values": {"host_band_gap_eV": 4.72, "stable_charges": [2, 1, -1, -2, -4], "transition_levels": [{"charges": "+2/+1", "above_valence_band_eV": 0.12, "below_conduction_band_eV": 4.6}, {"charges": "+1/-1", "above_valence_band_eV": 1.53, "below_conduction_band_eV": 3.18}, {"charges": "-1/-2", "above_valence_band_eV": 1.89, "below_conduction_band_eV": 2.82}, {"charges": "-2/-4", "above_valence_band_eV": 4.23, "below_conduction_band_eV": 0.48}]}, "structure": {"cell": {"a": 9.469, "b": 5.735, "c": 11.093, "beta": 114.76}, "sites": [["Ca", "4e", 0.0221, 0.2012, 0.1396], ["Te", "4e", 0.2612, 0.6809, 0.2215], ["Te", "4e", 0.3492, 0.143, 0.4901], ["O", "4e", 0.1171, 0.6428, 0.5866], ["O", "4e", 0.1391, 0.511, 0.2855], ["O", "4e", 0.2043, 0.522, 0.8453], ["O", "4e", 0.2253, 0.0883, 0.5977], ["O", "4e", 0.4779, 0.6066, 0.0909]], "relaxed_in": "r²SCAN", "starting_structure": "a measured one from the Crystallography Open Database"}, "ground_state": {"method": "r²SCAN", "program": "our DFT code", "energy_above_hull_meV_per_atom": 0, "magnetic_order": "none"}, "notes_on_the_results": {"notes": ["Charges from +2 to −4 were calculated, in a supercell of 64 atoms whose images lie 11.1 Å apart. There, at one mean-value k-point, away from Γ, VASP relaxed 37 defect structures with PBEsol, and then, with r²SCAN, the best at each charge that the defect held. A relaxation stops, often at its first step in the second functional, once it is predicted to gain under 4 meV more in the first or 8 meV in the second, and that gain is counted. One that runs out of steps may have up to 50 meV left. The size correction (after Kumagai and Oba) uses a static permittivity of 8.5 to 19.4 by axis. Of two sites it is on the one that is lowest at a charge of −2, by 1.03 eV in PBEsol. Its other charges were started only there, and on another site its levels may differ.", "As the Fermi level rises through the gap, the defect's charge goes from +2 to +1, then −1, then −2, then −4. (+2/+1) lies 0.12 eV above the valence-band top and 4.60 eV below the conduction-band bottom. (+1/−1) lies 1.53 eV above the valence-band top and 3.18 eV below the conduction-band bottom. It takes more than one electron at once (negative U), and there the charge 0 lies 0.83 eV higher. (−1/−2) lies 1.89 eV above the valence-band top and 2.82 eV below the conduction-band bottom. (−2/−4) lies 4.23 eV above the valence-band top and 0.48 eV below the conduction-band bottom. It takes more than one electron at once (negative U), and there the charge −3 lies 0.80 eV higher.", "Counting from the valence-band top, the study from r²SCAN's energies, in the same gap, has (+2/+1) at 0.79 eV; (+1/−1) at 1.48 eV; (−1/−2) at 2.37 eV; (−2/−4) at 4.14 eV.", "At a charge of −2, with two unpaired electrons and 88% of the atoms' spin on one Ni, it has 4 O at 1.91 to 2.03 Å, where Te had 4 O at 1.87 to 2.18 Å, and lies 0.5 Å off the site. At a charge of −1, with one unpaired electron and 80% of the atoms' spin on one Ni, it has 4 O at 1.80 to 1.87 Å, where Te had 4 O at 1.87 to 2.18 Å, and lies 0.6 Å off the site. At a charge of −4, with two unpaired electrons and 87% of the atoms' spin on one Ni, it has 4 O at 1.93 to 2.00 Å, where Te had 4 O at 1.87 to 2.18 Å, and lies 0.4 Å off the site. At a charge of +1, with three unpaired electrons and 69% of the atoms' spin on one Ni, it has 4 O at 1.81 to 2.00 Å, where Te had 4 O at 1.87 to 2.18 Å, and lies 0.8 Å off the site, and 2 O atoms have moved 0.9 to 1.1 Å off their sites. At a charge of +2, with two unpaired electrons and 64% of the atoms' spin on one Ni, it has 4 O at 1.75 to 1.84 Å, where Te had 4 O at 1.87 to 2.18 Å, and lies 1.0 Å off the site, and 2 O atoms have moved 0.8 to 1.0 Å off their sites.", "Where Ni has a partly filled d or f shell, its levels are less sure, since its structures and spins come from semilocal functionals, and a hybrid too can misplace such a shell. That near the valence-band top, and at so high a charge, (+2/+1) may not lie in the gap at all, given the error of the correction for the cell's size.", "In r²SCAN another spin lay about as low at a charge of +1. The hybrid may not have been run with that spin, so such a charge may be more stable than it seems here.", "In the study in r²SCAN, the last hole at a charge of +2 is bound hardly more deeply, if at all, than one that traps itself in the perfect crystal, which gains 0.78 eV with its self-interaction avoided. So it may belong or pass to the host, and that charge may not be stable. In the study in r²SCAN, the last electron at a charge of −4 is bound hardly more deeply, if at all, than one that traps itself in the perfect crystal, which gains 0.93 eV with its self-interaction avoided. So it may belong or pass to the host, and that charge may not be stable. HSE06 often makes so wide a gap too narrow, by a few tenths of an eV or, in the widest, by over 2 eV, so levels may lie further from one edge or both than is given, and one just inside the true gap may be missed."]}, "run_times": {"this_property": ["Our DFT code, r²SCAN single point (32 atoms, 16 k-points): 23 s on 4 vCPUs (Intel Xeon 6975P-C).", "Our DFT code, HSE06 single point with band energies (32 atoms, 12 k-points, bands at 1 k-point): 3.1 min on 16 vCPUs (AMD EPYC).", "Our DFT code, r²SCAN single point with band energies (32 atoms, 45 k-points, bands at 4 k-points): 37 s on 16 vCPUs (Intel Xeon).", "Our DFT code, r²SCAN DFPT Γ-point phonons, permittivity and Born charges with their ground state (32 atoms, 16 k-points, further k-points of its own for the field's response): 2.4 min on 16 vCPUs (Intel Xeon).", "pydefect, finite-size charge corrections, 50 runs: 1 to 3 s each on 4 vCPUs, summing to 1.9 min.", "Its runs, timed or not, include those on the perfect crystal, and the semilocal search for the defect's structures."]}}